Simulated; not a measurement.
{"material": "amorphous Al₈₀Y₂₀ oxide", "nominal_atomic_percent": {"Al": 32.0, "O": 60.0, "Y": 8.0}, "how_its_cells_were_made": "The learned potential PET-MAD-S 1.6 cooled 6 melts of about 100 atoms (starting temperature 3400 to 3900 K) at 75 to 85 K/ps, with its pressure corrected to DFT's, to 45% of their starting temperature, and then to 300 K in a few ps. VASP, in r²SCAN+rVV10 without spin, then relaxed each glass's atoms and volume at 0 K. Springs kept the hot anions from pairing. So fast a quench leaves more disorder than a real glass has, and the composition may really crystallise or unmix.", "cell": "Number 2 of 6. One cell's values scatter about the glass's.", "atoms_in_the_cell": {"Al": 32, "O": 60, "Y": 8}, "structure": {"method": "A learned potential's quench, last relaxed in r²SCAN+rVV10 by our DFT code.", "cubic_cell_side_angstrom": 10.507, "positions_angstrom": {"Al": [[5.38, 8.88, 8.19], [4.45, 9.57, 0.59], [3.47, 6.62, 0.88], [7.17, 4.94, 4.48], [10.06, 5.44, 7.43], [7.06, 2.82, 2.0], [8.39, 9.86, 4.93], [1.17, 4.03, 9.59], [6.16, 4.89, 0.22], [2.54, 4.34, 6.76], [8.42, 5.68, 2.26], [1.23, 1.13, 8.48], [1.4, 5.34, 1.88], [1.1, 7.11, 9.47], [7.73, 0.36, 7.8], [5.38, 6.31, 5.86], [0.42, 2.89, 3.72], [2.19, 8.74, 4.11], [0.02, 8.08, 6.46], [7.61, 7.37, 6.82], [10.21, 9.91, 9.79], [6.7, 1.65, 4.98], [1.22, 5.87, 4.76], [3.85, 5.87, 8.72], [4.01, 1.73, 6.71], [0.46, 0.42, 2.8], [2.7, 8.94, 8.31], [1.29, 0.53, 5.82], [5.09, 9.48, 5.71], [9.94, 1.9, 0.57], [9.98, 2.9, 6.43], [8.56, 3.27, 9.17]], "O": [[2.66, 4.66, 8.48], [5.72, 3.41, 1.04], [3.99, 8.76, 7.04], [10.3, 8.14, 10.18], [5.45, 5.66, 4.22], [3.21, 5.61, 2.29], [2.76, 5.65, 5.56], [10.12, 10.41, 1.11], [5.06, 0.88, 5.41], [7.26, 4.48, 9.44], [7.9, 6.47, 3.72], [1.24, 1.35, 4.28], [4.81, 5.55, 7.32], [4.86, 2.44, 8.01], [2.96, 7.31, 9.24], [7.75, 4.15, 2.89], [4.38, 7.98, 1.37], [10.5, 6.38, 5.89], [7.98, 0.8, 5.91], [7.13, 5.72, 6.17], [9.97, 3.49, 10.19], [0.79, 4.08, 6.72], [10.11, 5.85, 1.9], [1.86, 4.13, 0.7], [1.49, 10.01, 9.15], [1.67, 6.84, 0.76], [9.59, 3.06, 4.77], [0.39, 5.57, 9.02], [0.24, 2.11, 2.15], [6.58, 3.36, 5.29], [8.83, 8.61, 6.09], [1.97, 2.43, 9.31], [8.56, 9.7, 8.94], [7.12, 6.09, 1.06], [1.24, 4.47, 3.59], [1.1, 9.28, 5.5], [1.13, 7.97, 7.81], [10.2, 1.16, 9.47], [4.3, 9.48, 9.39], [3.67, 2.52, 2.71], [3.9, 9.2, 4.32], [6.9, 9.6, 4.02], [6.61, 1.6, 3.2], [6.04, 7.92, 5.76], [7.65, 1.98, 8.42], [6.23, 10.07, 7.29], [1.62, 9.63, 2.72], [0.17, 1.33, 6.93], [8.27, 8.29, 1.58], [3.58, 0.51, 1.02], [1.37, 7.24, 3.68], [6.54, 7.61, 8.39], [8.19, 1.95, 0.98], [3.33, 3.09, 5.83], [9.52, 10.22, 3.63], [8.96, 6.8, 7.86], [4.59, 5.59, 10.3], [8.99, 3.93, 7.52], [2.59, 0.69, 7.03], [5.88, 9.94, 1.54]], "Y": [[0.04, 8.11, 1.93], [8.18, 7.49, 9.86], [4.46, 0.59, 3.03], [6.28, 7.78, 2.84], [6.39, 3.79, 7.48], [7.92, 10.43, 1.98], [3.53, 2.62, 0.48], [3.75, 4.26, 3.88]]}}, "density": {"method": "The volume that VASP's r²SCAN+rVV10 gave after the learned potential's quench.", "known_error": "It was 4% from the measured density (root mean square) in 45 oxide glasses and dense films.", "g_per_cm3": 3.63}, "thermal_conductivity": {"method": "Calculated by the harmonic theory of Allen and Feldman, in r²SCAN+rVV10 without spin, by our plane-wave PAW DFT code. That relaxed the cell's atoms again at its volume, to 0.003 eV/Å, and found its force constants by perturbation theory, at 500 eV and Γ. They were interpolated to 4×4×4 wavevectors, with the long-ranged forces of the Born charges. A mode's diffusivity sums its couplings to the others by the heat flux, and we gave that sum's delta function a Gaussian's standard deviation of 1.4 meV, which is four spacings of the lower half of the modes. The modes have Bose–Einstein statistics, and the structure is frozen at every temperature. Anharmonicity, the long free paths of sound waves, any electrons' heat and a film's interfaces are left out.", "known_error": "It usually reads low, and it failed its check on films. For about 55 bulk oxide glasses at room temperature, it gave a median 0.8 of the measured value, and 0.65 to 1.1 for eight in ten. About a quarter of those were measured as diffusivities, which we multiplied by our own heat capacities. For 19 oxide and nitride films the median was 0.8 too, but that range was 0.5 to 1.6, and it predicted the changes between one laboratory's films no better than assuming none. In–Zn and In–Ga–Zn oxides read 0.45 to 0.75, and no oxide of Hf or Zr could be checked. Other temperatures are nearly unchecked, and the cold values can be much lower still, as Si₃N₄'s was at 100 K.", "at_300_k_w_per_m_k": 1.2, "along_x_y_and_z_at_300_k_w_per_m_k": [1.1, 1.28, 1.23], "by_temperature_w_per_m_k": {"100 K": 0.478, "150 K": 0.741, "200 K": 0.943, "250 K": 1.09, "300 K": 1.2, "400 K": 1.34, "500 K": 1.42, "600 K": 1.47}}, "dielectric_response": {"method": "Perturbation theory in r²SCAN+rVV10 by our DFT code, on a shifted 2×2×2 mesh, with the ions' part from the harmonic modes at Γ. One soft mode can dominate that part in a cell.", "known_error": "These weren't themselves checked against measurements. In 356 oxide cells both constants were a median 2% above those of a method in VASP, whose static constant erred by about 25% against measured oxides. That one was 1.6 to 1.8 times too high for five of nine films with much La or Zr, and only 0.4 to 0.6 of the four highest measured constants, those of Nb₂O₅, SrTa₂O₆, LaLuO₃ and a bismuth borate.", "electronic_dielectric_constant": 3.05, "static_dielectric_constant": 10.2, "mean_born_charges_e": {"Al": 2.75, "O": -1.94, "Y": 3.56}}, "run_times": ["r²SCAN+rVV10 relaxation, perturbation theory with a field and Allen–Feldman sums in our DFT code (100 atoms): 344 s on 16 vCPUs (AMD EPYC)."]}